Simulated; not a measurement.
{"formula": "Sc2Co3Sn", "space_group": "P6_3/mmc", "property": "Mössbauer parameters", "of": {"nucleus": "119Sn"}, "method": {"name": "r²SCAN", "program": "dft", "known_error": "In our tests its isomer shifts missed 27 measured ones by 0.12 mm/s on average, and its splittings were typically a quarter off, and too large for tin(II)."}, "notes": ["The parameters are for atoms at rest. Velocities are for the γ ray of 23.87 keV. The splitting has the sign of eQVzz, for the excited level's tabulated quadrupole moment Q of −132 mb (Stone, IAEA, INDC(NDS)-0833, 2021).", "The hyperfine field rests on the calculated magnetic order, leaves out its orbital and dipolar parts, and isn't given as a value. At Sb in Pd₂MnSb it was 15% too large (Phys. Rev. C 13, OSTI 7362589).", "The isomer shift is against CaSnO₃ or SnO₂, from the density at the nucleus by a straight line that is fitted to the measured shifts of 27 sites. How well it ranks similar crystals hasn't been tested.", "Spin–orbit coupling is left out, which can move the gradients at and beside Sn. In our tests it moved some heavy elements' by next to nothing, and Bi's in Bi₂Se₃ by over half.", "The gradients are those of the magnetic state, whose order, uneven filling of the orbitals or slight distortion can give a site a gradient or an asymmetry that the structure's symmetry forbids.", "The remaining notes are on the crystal's structure and ground state.", "r²SCAN puts the magnetic metals Cr, Fe and Co too low in energy beside many of their compounds, so one that has been made can seem unstable, most of all where that element is among its competing phases.", "r²SCAN can give a metal moments that are too large, or that the real one lacks, and can choose the wrong order."], "caution": "Some of these results are doubtful; see the notes after them.", "structure": {"cell": {"a": 5.09, "c": 8.49}, "sites": [["Sc", "4f", "1/3", "2/3", 0.0741], ["Co", "6h", 0.8207, 0.6414, 0.25], ["Sn", "2a", 0, 0, 0]], "relaxed_in": "r²SCAN", "starting_structure": "a guess, made by putting other elements into another crystal's structure, and relaxing or resizing it with learned potentials"}, "values": {"sites": {"Sn": {"isomer_shift_mm_per_s": 1.5, "quadrupole_splitting_mm_per_s": -0.03, "contact_hyperfine_field_T": null}}}, "ground_state": {"method": "r²SCAN", "program": "dft", "energy_above_hull_meV_per_atom": 41, "magnetic_order": "ferromagnetic"}, "notes_on_the_results": {"notes": ["At Sn, a coarser mesh of k-points changes the quadrupole splitting by 0.01 mm/s.", "So its gradient, in 10²¹ V/m², isn't given as a value: Vzz = +0.34 along c and η = 0.", "At Sn the calculation gives a contact hyperfine field of +14.7 T, counted as positive along the crystal's net spin moment.", "By Löwdin's projections, Sn's valence shell holds 1.41 s and 3.59 p electrons, of which the p orbital along the axis of Vzz holds 1.19 electrons, and the two across it 1.20 each on average. These counts move charge from anions to cations, so they compare only between sites with like neighbours, and to about 0.03 electron. In our tests an imbalance of under 0.2 electron followed the gradient poorly. In a few test crystals an s electron was worth about +3.6 mm/s of shift, and a p electron −0.4."]}, "run_times": {"this_property": ["r²SCAN single point with electric field gradients, 2 runs (12 atoms, spin-polarised): 23 s (600 k-points) and 43 s (1,352 k-points) on 16 vCPUs (AMD EPYC).", "r²SCAN single point (12 atoms, 600 k-points, spin-polarised): 33 s on 16 vCPUs (AMD EPYC).", "Together these used 26 vCPU-minutes."]}}